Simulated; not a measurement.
{"title": "Selective deposition: a molecule's loss from a full layer of tBuCOOH [pivalic acid] on bare Ru(0001), by heat", "notation": "A star marks what is bound to the surface. Where an atom or a bond is called the face's, it may be the layer's.", "scope": "Only a few sorts of loss were searched, and “the by-product” is whatever leaves the layer. The molecule's going back as it came isn't among them. What a scission leaves on the metal wasn't followed further. No other isomer of what leaves was searched.", "series": [{"series": "Selective deposition: a molecule's loss from a layer of tBuCOOH [pivalic acid] on each surface, by heat", "what_changes": "the surface"}, {"series": "Selective deposition: a molecule's loss from a layer of each inhibitor on bare Ru(0001), by heat", "what_changes": "the inhibitor"}], "method": {"slab": "The slab was cut from the bulk crystal, with 4 atomic layers. The lowest 2 are held at the bulk's places. Its pattern was then repeated in a wider cell. It carries a layer of C₅H₉O₂ from tBuCOOH, held by O–Ru bonds (tBuCOOH → C₅H₉O₂* + ½ H₂), with 6 in the cell, or 3.8 per nm². Learned potentials proposed that packing, and it's full by our own criterion. For each sort of loss up to three molecules were tried, from the half that the potential finds better held (or the nearest pairs, for a disulfide), and the easiest is given. A weaker one may go sooner, and the last ones later. For this record DFT relaxed all but the 50 held atoms of the slab's 196 (Ru₁₀₀C₃₀H₅₄O₁₂), in a periodic cell of 13.49 by 13.49 Å at 120° (1.57 nm²) that is 27.5 Å high.", "dft": "Plane-wave PAW DFT, with a cutoff of 540 eV (around which the plane waves fade out), a 2×2 mesh of k-points shifted from Γ by 0.5 and 0.5 of a step, Gaussian smearing of 0.2 eV and a dipole correction. Each gas is one molecule in a box, at the same cutoff. Structures were converged on r²SCAN+rVV10's own forces, to 0.03 eV/Å unless a doubt says otherwise, by our optimiser, in which a learned potential only chooses the next point. Each energy is then a single point with a search for lower electronic states, magnetic ones included. The values in optB88-vdW, rev-vdW-DF2 and RPBE are such single points on r²SCAN+rVV10's structures, and not those methods' own minima or saddles. RPBE has no dispersion term, so can put a state that dispersion binds, as it does a large adsorbed molecule, far too high.", "search_for_reactions": "The sorts of reaction were chosen by rule, from the molecule's groups and the face's sites. Each was searched with the potential PET-MAD (PET-MAD-S 1.6, learned from r²SCAN without spin), with D3(BJ) added, from many conformers at a few sites of each kind, by climbing from half-made bonds and by driving them. DFT followed the likeliest paths of the likeliest sorts, going by their tops and by how firmly their products are held. A product is its own path's, and a lower one may lie at another site. A saddle has a negative curvature in DFT, and was followed down on both sides. No barrier was searched for between the layer and a path's own start. A lower path, or another reaction altogether, may exist.", "warnings": "The optimiser's points go through the program's interface for dynamics, which can warn of a trajectory's energy whenever the search jumps to an unrelated structure. A real change of electronic state at a given structure shows against its single point, and is then listed as a doubt.", "states": "All of these are r²SCAN+rVV10's, unless a key names another method. An atom's number is its place in the cell, and a bonded neighbour is any atom within about 1.3 times the sum of the covalent radii, which at a saddle can be a mere contact. Energies count from the surface before the step, with any arriving gas far away. An imaginary wavenumber is from DFT's curvature along a direction that the optimiser's model gave, so its size is a lower limit. Where a molecule has no bound empty level, its LUMO is a state of its box. The dipole is the whole cell's, and is positive where its positive end is on top. Positions are those of the molecule and the atoms that hold it, with the vacuum along +z."}, "known_errors": ["This method's transition states missed our check against measurements: r²SCAN+rVV10 put 18 of 19, mostly of small molecules on silicon and metals, lower against the gas than experiments do, and was off by 0.38 eV on average (76% of their mean size, or 3.7 decades in a rate at 250 °C), and rev-vdW-DF2 by 0.30 eV (59%). A second check judged r²SCAN+rVV10's mean errors by pass marks that we fixed beforehand. Its measurements are mostly of small molecules, and its desorptions mostly of weakly bound ones, near 200 K. The 55 free-energy barriers to desorption from metals were 22% off, mostly too high, which passes, but is no better than guessing one value for all (rev-vdW-DF2 was 30% off, mostly too low, and misses). Without Au and Ag r²SCAN+rVV10's error is 32%, which would miss. The 31 on bare oxides and graphite were 18% off, which passes (rev-vdW-DF2 was 29% off, and misses). The 20 prefactors of desorption were 1.5 decades off, mostly too high, which only just passes, but is no better than guessing one value for all. The 16 free-energy barriers to a first reaction on metals were 26% off, mostly too low, which misses (rev-vdW-DF2 was 26% off, mostly too low, and misses). The 14 free-energy barriers to a layer's decomposition on metals were 51% off, mostly too high, which misses, and is no better than guessing one value for all (rev-vdW-DF2 was 50% off, and misses). The worst was four times too high, in a perfect layer that left its fragments no free site, and 3 more layers gave no value. The 10 chances that a precursor reacts at a collision were 4.2 decades off, too high in 8, which misses, and is no better than guessing one value for all (rev-vdW-DF2 was 4.0 decades off, too high in 8, and misses). About half of those references are our estimates from the dose that saturates a face, whereas the calculation is for its best site. The 12 chances that H₂ or CH₄ reacts at a collision with a metal were 1.6 decades off, too high in 12, which passes (rev-vdW-DF2 was 1.0 decades off, too high in 10, and passes). The 43 full layers' densities were 27% off, which misses. On metals the outcome was right for 42 of 43 molecules that react on heating, and 18 of 27 that leave whole, which misses. Another 5 of its slowest cases hadn't ended. No rate was checked for a precursor of Mo, Ru or Hf, on a native oxide, or for any precursor on a layer.", "Outside the rates, energies are electronic ones, extrapolated to no smearing, with no zero-point, thermal or entropy terms and no spin–orbit coupling. They hold for this slab and coverage, and the slab's size wasn't varied for this case.", "The layer is one small, perfect patch, and its neighbours' rearranging adds noise to every energy. A molecule beside a gap, a step or an earlier loss may go much sooner. One that has made further bonds to the face or to its neighbours, which this layer leaves out, may go much later.", "These are calculated steps on ideal slabs, and no forecast of whether or where a film grows, even where the methods agree. A rule that we built on such steps called 22 of 50 published cases of selective deposition rightly (44%), where always saying “no selectivity” gets 25."], "doubts": ["An acid's layer on a metal may also decompose by C–H scission, which wasn't searched, and so may go far sooner than this.", "Some of these results are doubtful; see the notes after them."], "reactions": [{"sort": "C–C scission", "equation": "C₅H₉O₂* → C₄H₉* + CO₂", "reacting_bonds": {"where_the_path's_search_began": "with the C brought to a Ru atom bonded to nine Ru, for the third molecule that was tried", "bonds_to_break": ["C169–C166"], "pairs_that_the_search_drew_together": ["C166–Ru77"], "bonds_free_to_break_or_stay": ["O170–Ru81", "O171–Ru76"]}, "outcome": "One saddle was found on the path.", "doubts": ["Some of these results are doubtful; see the notes after them."], "values": [{"quantity": "energy of the highest saddle, from the surface before it", "eV": {"r²SCAN+rVV10": 1.49, "optB88-vdW": 1.73, "rev-vdW-DF2": 1.54, "RPBE": 2.12}, "agreement": "The slab's 3 methods with dispersion agree on the sign, and span 0.24 eV, or 16% of r²SCAN+rVV10's value. RPBE, without dispersion, has the same sign as r²SCAN+rVV10."}, {"quantity": "reaction energy with all the products on the surface, from the surface before it", "eV": {"r²SCAN+rVV10": 1.02, "optB88-vdW": 1.33, "rev-vdW-DF2": 1.12, "RPBE": 1.76}, "agreement": "The slab's 3 methods with dispersion agree on the sign, and span 0.31 eV, or 30% of r²SCAN+rVV10's value. RPBE, without dispersion, has the same sign as r²SCAN+rVV10."}, {"quantity": "reaction energy with the by-product in the gas, from the surface before it", "eV": {"r²SCAN+rVV10": 1.28, "optB88-vdW": 1.23, "rev-vdW-DF2": 1.08, "RPBE": 0.37}, "agreement": "The slab's 3 methods with dispersion agree on the sign, and span 0.20 eV, or 16% of r²SCAN+rVV10's value. RPBE, without dispersion, has the same sign as r²SCAN+rVV10."}, {"quantity": "desorption energy of the by-product, which includes the surface's relaxation afterwards, with no barrier searched for", "eV": {"r²SCAN+rVV10": 0.26, "optB88-vdW": -0.1, "rev-vdW-DF2": -0.04, "RPBE": -1.39}, "agreement": "The slab's 3 methods with dispersion disagree on the sign, and span 0.36 eV, or 138% of r²SCAN+rVV10's value. RPBE, without dispersion, has the opposite sign to r²SCAN+rVV10."}], "states": [{"state": "the path's start", "is": "a minimum", "energy_eV": 0.43, "lengths_Å": {"C169–C166": 1.53, "C166–Ru77": 3.74, "O170–Ru81": 2.13, "O171–Ru76": 2.16}, "other_bonds_since_the_reactants": "Ru79–O123 and Ru94–O107 formed, and Ru78–O123 and Ru98–O107 parted"}, {"state": "the saddle", "is": "a saddle", "energy_eV": 1.49, "lengths_Å": {"C169–C166": 1.99, "C166–Ru77": 2.54, "O170–Ru81": 2.09, "O171–Ru76": 2.08}, "imaginary_wavenumber_per_cm": 222, "bonded_neighbours_Å": {"Ru76": "O171 2.08, C169 2.47, 9 Ru at 2.54 to 2.77", "Ru77": "C169 2.06, 9 Ru at 2.65 to 2.75", "Ru81": "O170 2.09, C169 2.43, 9 Ru at 2.55 to 2.77", "C166": "C167 1.51, C165 1.51, C168 1.54", "C169": "O170 1.30, O171 1.31, Ru77 2.06, Ru81 2.43, Ru76 2.47", "O170": "C169 1.30, Ru81 2.09", "O171": "C169 1.31, Ru76 2.08"}, "bader_charges_e": {"Ru76": 0.24, "Ru77": 0.14, "Ru81": 0.22, "C166": -0.06, "C169": 1.29, "O170": -1.15, "O171": -1.15}, "work_function_eV": 3.67, "dipole_e_Å": 1.24, "other_bonds_since_the_reactants": "Ru78–H172, Ru79–O123, Ru94–O107 and Ru98–H176 formed, and Ru78–O123 and Ru98–O107 parted"}, {"state": "the path's end", "is": "a minimum", "energy_eV": 1.02, "lengths_Å": {"C169–C166": 2.63, "C166–Ru77": 2.25, "O170–Ru81": 2.09, "O171–Ru76": 2.08}, "bonded_neighbours_Å": {"Ru76": "O171 2.08, C169 2.30, 9 Ru at 2.53 to 2.78", "Ru77": "C169 2.07, C166 2.25, 9 Ru at 2.67 to 2.88", "Ru81": "O170 2.09, C169 2.24, 9 Ru at 2.53 to 2.78", "C166": "C167 1.50, C165 1.51, C168 1.54, Ru77 2.25", "C169": "O170 1.29, O171 1.29, Ru77 2.07, Ru81 2.24, Ru76 2.30", "O170": "C169 1.29, Ru81 2.09", "O171": "C169 1.29, Ru76 2.08"}, "bader_charges_e": {"Ru76": 0.24, "Ru77": 0.23, "Ru81": 0.23, "C166": -0.07, "C169": 1.26, "O170": -1.14, "O171": -1.14}, "work_function_eV": 3.74, "dipole_e_Å": 1.18, "other_bonds_since_the_reactants": "Ru76–C169, Ru77–C169, Ru78–H172, Ru79–O123, Ru81–C169, Ru86–O139, Ru94–O107 and Ru98–H176 formed, and Ru78–O123 and Ru98–O107 parted"}, {"state": "the surface after the step", "is": "a minimum", "lengths_Å": {"C166–Ru77": 2.15}, "bonded_neighbours_Å": {"Ru76": "9 Ru at 2.56 to 2.70", "Ru77": "C166 2.15, 9 Ru at 2.60 to 2.71", "Ru81": "9 Ru at 2.55 to 2.69", "C166": "C167 1.51, C165 1.52, C168 1.52, Ru77 2.15"}, "bader_charges_e": {"Ru76": -0.03, "Ru77": 0.12, "Ru81": -0.05, "C166": -0.09}, "work_function_eV": 3.63, "dipole_e_Å": 1.29, "other_bonds_since_the_reactants": "Ru79–O123 and Ru94–O107 formed, and Ru78–O123 and Ru98–O107 parted"}, {"state": "the leaving gas", "is": "a molecule of CO₂", "bonded_neighbours_Å": {"C169": "O170 1.16, O171 1.16", "O170": "C169 1.16", "O171": "C169 1.16"}, "bader_charges_e": {"C169": 2.34, "O170": -1.17, "O171": -1.17}, "homo_lumo_gap_eV": {"r²SCAN+rVV10": 9.0}}], "positions_Å": {"the saddle": "Ru76 12.14 0.75 12.29; Ru77 9.41 0.77 12.42; Ru81 10.76 3.16 12.31; C165 7.64 1.11 14.89; C166 9.02 0.48 14.91; C167 9.00 -1.02 14.79; C168 9.66 0.82 16.28; C169 10.52 1.44 14.02; O170 10.42 2.71 14.32; O171 11.62 0.80 14.30", "the surface after the step": "Ru76 12.13 0.78 12.28; Ru77 9.44 0.79 12.33; Ru81 10.80 3.12 12.29; C165 7.78 1.16 14.83; C166 9.16 0.66 14.46; C167 9.27 -0.79 14.84; C168 10.21 1.46 15.22"}, "notes_on_the_results": {"doubts": ["The path's start lies 0.43 eV above the surface before the step. No path up to it was converged, so a higher saddle may lie there.", "By the path's start, Ru79–O123 and Ru94–O107 formed too. The energies include that."]}}, {"sort": "C–O scission", "equation": "C₅H₉O₂* → C₅H₉O* + O*", "reacting_bonds": {"where_the_path's_search_began": "with the C brought to a Ru atom bonded to one O and nine Ru, for the first molecule that was tried", "bonds_to_break": ["C137–O138"], "pairs_that_the_search_drew_together": ["C137–Ru95"]}, "outcome": "One saddle was found on the path.", "values": [{"quantity": "energy of the highest saddle, from the surface before it", "eV": {"r²SCAN+rVV10": 0.92, "optB88-vdW": 0.96, "rev-vdW-DF2": 0.88, "RPBE": 1.26}, "agreement": "The slab's 3 methods with dispersion agree on the sign, and span 0.08 eV, or 9% of r²SCAN+rVV10's value. RPBE, without dispersion, has the same sign as r²SCAN+rVV10."}, {"quantity": "reaction energy with all the products on the surface, from the surface before it", "eV": {"r²SCAN+rVV10": 0.44, "optB88-vdW": 0.48, "rev-vdW-DF2": 0.44, "RPBE": 0.78}, "agreement": "The slab's 3 methods with dispersion agree on the sign, and span 0.04 eV, or 9% of r²SCAN+rVV10's value. RPBE, without dispersion, has the same sign as r²SCAN+rVV10."}], "states": [{"state": "the saddle", "is": "a saddle", "energy_eV": 0.92, "lengths_Å": {"C137–O138": 1.7, "C137–Ru95": 2.74}, "imaginary_wavenumber_per_cm": 398, "bonded_neighbours_Å": {"Ru95": "O139 2.09, 9 Ru at 2.57 to 2.74", "C137": "O139 1.27, O138 1.70, C134 1.52, Ru86 2.12", "O138": "C137 1.70, Ru91 2.04, Ru86 2.07, Ru87 2.23"}, "bader_charges_e": {"Ru95": 0.24, "C137": 0.85, "O138": -0.9}, "work_function_eV": 3.79, "dipole_e_Å": 1.15, "other_bonds_since_the_reactants": "Ru86–C137, Ru86–O138 and Ru87–O138 formed"}, {"state": "the path's end", "is": "a minimum", "energy_eV": 0.44, "lengths_Å": {"C137–O138": 2.43, "C137–Ru95": 2.71}, "bonded_neighbours_Å": {"Ru95": "O139 2.11, 9 Ru at 2.56 to 2.79", "C137": "O139 1.25, C134 1.53, Ru86 2.06", "O138": "Ru87 1.95, Ru91 1.97, Ru86 2.07"}, "bader_charges_e": {"Ru95": 0.22, "C137": 0.7, "O138": -0.92}, "work_function_eV": 3.75, "dipole_e_Å": 1.19, "other_bonds_since_the_reactants": "Ru86–C137, Ru86–O138 and Ru87–O138 formed"}]}], "rates": {"about": "Rates are by transition-state theory, from each named method's energies on r²SCAN+rVV10's structures, with a value for each temperature. The spread is the range of the methods' logarithms. rev-vdW-DF2 and optB88-vdW are close kin, so their agreement shows little. Gases are ideal, with their translation, rigid rotation, symmetry number and spin. Calculated vibrations are r²SCAN+rVV10's harmonic ones, of the whole molecule and of the surface's light atoms that it engages. A small imaginary one counts as real, and any under 50 cm⁻¹ is raised to that. Estimated vibrations come from a rule of ours, which turns a gas's rigid motions into soft vibrations and is fitted to calculated ones, so their prefactors are only typical ones. On 919 calculated states, most of them outside that fit, it misses the free energy's thermal part by 12% on average (about 13-fold in a rate at 280 °C), and by far more with bulky ligands, so it's shifted to match a like calculated state where there is one. Every site is taken to cover 0.2 nm², to match the calculated one, to ignore its neighbours and to trap each molecule that strikes it while it's empty. Desorption follows from that by detailed balance. “At once” marks a constant over kT/h, about 10¹³ s⁻¹, where this theory fails and no spread is given. A reaction's rate is how fast an unreacted site is converted for good, if that were its only reaction. A product can fall back until its by-product leaves, or until a further step uses it up, which is assumed to take a second. Only the time that a site spends unreacted is counted, so a rate can exceed that step's. A layer's group that leaves as a molecule counts as lost only once it's in the gas. Tunnelling, other conformers and a weakly bound molecule's free gliding are left out, so the spread isn't the whole error. These are single steps on an ideal face, and not rates of growth.", "celsius": [150, 250, 350, 450], "reactions": [{"equation": "C₅H₉O₂* → C₄H₉* + CO₂", "vibrations": "estimated", "over_its_transition_state": {"log10_prefactor_per_second_at_250_C": 13.2, "arrhenius_activation_energy_eV_at_250_C": {"r²SCAN+rVV10": 1.44, "rev-vdW-DF2": 1.49, "optB88-vdW": 1.69}, "log10_rate_constant_per_second": {"r²SCAN+rVV10": [-3.9, -0.6, 1.6, 3.2], "rev-vdW-DF2": [-4.6, -1.2, 1.1, 2.8], "optB88-vdW": [-6.8, -3.0, -0.4, 1.5], "spread": [2.9, 2.4, 2.0, 1.7]}}, "log10_reverse_rate_constant_per_second": {"r²SCAN+rVV10": [7.4, 8.6, 9.4, 10.0], "rev-vdW-DF2": [7.9, 9.0, 9.7, 10.2], "optB88-vdW": [8.2, 9.2, 9.9, 10.4], "spread": [0.8, 0.6, 0.5, 0.4]}, "desorption_of_its_by_product": "at once", "log10_rate_per_site_per_second_if_it_were_the_only_reaction": {"r²SCAN+rVV10": [-3.9, -0.6, 1.6, 3.2], "rev-vdW-DF2": [-4.6, -1.2, 1.1, 2.8], "optB88-vdW": [-6.8, -3.0, -0.4, 1.5], "spread": [2.9, 2.4, 2.0, 1.7]}}, {"equation": "C₅H₉O₂* → C₅H₉O* + O*", "note": "By r²SCAN+rVV10 at 150 °C its product mostly falls back, so its rate rests on the assumed further step, and would be higher if that is quicker, as when its parts move apart on the metal or one of them desorbs.", "vibrations": "calculated and estimated", "over_its_transition_state": {"log10_prefactor_per_second_at_250_C": 13.2, "log10_rate_constant_per_second": {"r²SCAN+rVV10": [2.8, 4.8, 6.1, 7.1], "rev-vdW-DF2": [3.3, 5.2, 6.5, 7.4], "optB88-vdW": [2.4, 4.4, 5.9, 6.9], "spread": [0.9, 0.8, 0.6, 0.5]}}, "log10_rate_per_site_per_second_if_it_were_the_only_reaction": {"r²SCAN+rVV10": [-4.5, -3.6, -3.1, -2.7], "rev-vdW-DF2": [-4.4, -3.6, -3.1, -2.7], "optB88-vdW": [-4.8, -4.0, -3.4, -2.9], "spread": [0.4, 0.4, 0.3, 0.2]}}]}, "notes_on_the_results": {"doubts": ["The layer is crowded, in that its weakest molecule gains 0.6 eV less than a lone one in r²SCAN+rVV10. Any one molecule's loss can relieve that, so a fast loss may only thin the layer.", "In C₅H₉O₂* → C₅H₉O* + O* nothing was followed to the gas. Its products lie where the path ended, which may be far above their lowest places. So the molecule may decompose nearly as fast as it crosses that top."]}, "run_times": ["r²SCAN+rVV10 relaxation, with the learned potential PET-MAD choosing the steps, 2 runs (193 to 196 atoms): 420 to 752 s each on 16 vCPUs (Intel Xeon).", "r²SCAN+rVV10 single point, with a search for lower electronic states, 8 runs (193 to 196 atoms): 1,653 to 5,677 s each on 16 vCPUs (AMD EPYC, Intel Xeon).", "search for the step's paths with the learned potential PET-MAD and D3(BJ), 2 runs (196 atoms): 4,138 to 6,717 s each on 32 vCPUs (AMD EPYC, Intel Xeon).", "r²SCAN+rVV10 search for saddles and their ends in the DFT code, with the learned potential PET-MAD choosing the steps, 2 runs (196 atoms): 2,964 to 5,976 s each on 16 vCPUs (AMD EPYC, Intel Xeon).", "rev-vdW-DF2 single point, with a search for lower electronic states (196 atoms): 1,478 s on 16 vCPUs (Intel Xeon).", "optB88-vdW single point, with a search for lower electronic states (196 atoms): 809 s on 16 vCPUs (AMD EPYC).", "RPBE single point, with a search for lower electronic states (196 atoms): 2,136 s on 16 vCPUs (Intel Xeon).", "rev-vdW-DF2 single points on 2 structures in the DFT code, with a search for lower electronic states (196 atoms): 1,604 s on 16 vCPUs (AMD EPYC).", "optB88-vdW single points on 2 structures in the DFT code, with a search for lower electronic states (196 atoms): 5,326 s on 16 vCPUs (Intel Xeon).", "RPBE single points on 2 structures in the DFT code, with a search for lower electronic states (196 atoms): 3,906 s on 16 vCPUs (Intel Xeon).", "r²SCAN+rVV10 relaxation of a molecule in the DFT code, with the learned potential PET-MAD choosing the steps (3 atoms): 61 s on 8 vCPUs (Intel Xeon).", "r²SCAN+rVV10 single point of a molecule in the DFT code, with a search for lower electronic states (3 atoms): 40 s on 8 vCPUs (Intel Xeon).", "rev-vdW-DF2 single point of a molecule in the DFT code, with a search for lower electronic states (3 atoms): 19 s on 8 vCPUs (Intel Xeon).", "optB88-vdW single point of a molecule in the DFT code, with a search for lower electronic states (3 atoms): 19 s on 8 vCPUs (Intel Xeon).", "RPBE single point of a molecule in the DFT code, with a search for lower electronic states (3 atoms): 10 s on 8 vCPUs (Intel Xeon).", "rev-vdW-DF2 single points on 3 structures in the DFT code, with a search for lower electronic states (196 atoms): 2,426 s on 16 vCPUs (AMD EPYC).", "optB88-vdW single points on 3 structures in the DFT code, with a search for lower electronic states (196 atoms): 5,934 s on 16 vCPUs (Intel Xeon).", "RPBE single points on 3 structures in the DFT code, with a search for lower electronic states (196 atoms): 5,441 s on 16 vCPUs (Intel Xeon).", "r²SCAN+rVV10 force constants by finite differences in the DFT code, 2 runs (196 atoms): 1,705 to 3,034 s each on 16 vCPUs (Intel Xeon)."]}